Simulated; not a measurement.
{"formula": "PrMo2SbO9", "space_group": "C2/c", "property": "refractive index and optical absorption", "method": {"name": "r²SCAN by independent particles, moved to HSE06's gap, without excitons, local fields, phonons or spin–orbit coupling", "program": "our DFT code", "known_error": "We have no test with 4f electrons held in the core, and in our tests on 54 other crystals with direct gaps over 1.2 eV, it missed the refractive index measured below the gap by 3% on average."}, "notes": ["If p, d or f levels of Sb form a band edge, spin–orbit coupling mixes them, which can brighten a weak or forbidden transition, though not one that parity forbids, and can shrink the spread between polarisations. The 4f electrons of Pr are held in the core, so every transition from or to them is missing, and the real crystal can absorb light below these onsets.", "The onsets share the error of HSE06's gap. In our tests on 35 oxides of early transition metals to which it gave over 4 eV, HSE06's gap was always wider than the measured one, mostly an edge of absorption, by 1.0 eV on average.", "Coordinates of k are in the reciprocal axes of the conventional cell.", "The remaining notes are on the crystal's structure and ground state.", "Pr is calculated as trivalent, with its 4f electrons held in the core, so their moment and levels are left out. Its PAW file is pslibrary's, regenerated with an added f projector that was set by agreement with VASP.", "Pr's filled 4f level can really lie above the anions' bands, and narrow the gap greatly.", "The gap in r²SCAN is usually too narrow, unless a real 4f level lies inside it.", "The ground state's values with spin–orbit coupling are our DFT code's without it, plus the changes that VASP finds in r²SCAN, since our DFT code can't add it with our PAW files that hold 4f electrons in the core."], "values": {"refractive_index_at_long_wavelengths": 2.0, "electronic_permittivity": 4.0, "refractive_index_at_589_nm": 2.06, "refractive_index_at_589_nm_by_polarisation": {"along b": 2.04, "at 60° from c": 2.05, "at 26° from a": 2.08}, "birefringence_at_long_wavelengths": 0.028, "birefringence_at_589_nm": 0.032, "abbe_number": 24, "onset_of_direct_absorption_at_1_per_μm_eV": 4.39, "onset_above_band_gap_eV": 0.09, "onset_of_direct_absorption_at_10_per_μm_eV": 4.63, "direct_absorption_at_589_nm_per_μm": 0, "efficiency_of_an_ideal_solar_cell_0.5_μm_thick_by_direct_absorption_percent": 0.0}, "structure": {"cell": {"a": 13.16, "b": 14.528, "c": 10.972, "beta": 123.58}, "sites": [["Pr", "4e", 0, 0.1239, 0.25], ["Pr", "4e", 0, 0.6747, 0.25], ["Mo", "8f", 0.155, 0.1053, 0.0282], ["Mo", "8f", 0.248, 0.1869, 0.6978], ["Sb", "8f", 0.1342, 0.4863, 0.5375], ["O", "8f", 0.0181, 0.4436, 0.599], ["O", "8f", 0.0785, 0.0179, 0.9013], ["O", "8f", 0.0869, 0.2108, 0.9437], ["O", "8f", 0.1239, 0.2618, 0.2815], ["O", "8f", 0.1429, 0.086, 0.1786], ["O", "8f", 0.1426, 0.1605, 0.5142], ["O", "8f", 0.1811, 0.2647, 0.7558], ["O", "8f", 0.1905, 0.4084, 0.9276], ["O", "8f", 0.2043, 0.4193, 0.1957]], "relaxed_in": "r²SCAN", "starting_structure": "a calculated one from the Materials Project"}, "ground_state": {"method": "r²SCAN", "program": "our DFT code", "energy_above_hull_meV_per_atom": 0, "magnetic_order_without_4f_moments": "none"}, "notes_on_the_results": {"notes": ["Every transition is moved up by 0.78 eV, which makes the least direct gap 4.34 eV, as in HSE06. The band gap in HSE06 is 4.30 eV, and without phonons nothing is absorbed between the two.", "The transition across r²SCAN's least direct gap, at a point near k = (0.4, 0, 0.13), is forbidden or nearly so: its Kane energy 2|p|²/m is under 0.01 eV. The first transition at that point whose mean Kane energy is 1 eV or more lies 1.03 eV higher.", "Some polarisation reaches 1 per μm at 4.38 eV, and at 4.51 eV all of them do, a spread of 0.14 eV. The first polarisation lies at 14° from a and the last at 22° from c, 87° apart.", "Up to 11 eV, the mean ε₂, smoothed by 0.1 eV, has peaks of 5.8 at 5.9 eV and 4.8 at 9.4 eV."]}, "run_times": {"this_property": ["Our DFT code, HSE06 single point with band energies (52 atoms, 9 k-points, bands at 7 k-points): 14 min on 32 vCPUs (Intel Xeon).", "Our DFT code, r²SCAN single point with independent-particle optics (52 atoms, 3×3×3 k-mesh, 452 bands, k·p interpolation between the k-points): 2.2 min on 16 vCPUs (Intel Xeon).", "Our DFT code, r²SCAN single point with independent-particle optics (52 atoms, 3×3×3 k-mesh, 1 k-point for the optics, 156 empty bands): 1.7 min on 16 vCPUs (Intel Xeon).", "Together these used 8.3 vCPU-hours."]}}